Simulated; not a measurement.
{"formula": "Ca2Ir12Si7", "space_group": "P-6", "property": "Bader charges", "method": {"name": "r²SCAN, with Bader's analysis of the density", "program": "our DFT code", "known_error": "In our tests on over 100 crystals, our DFT code's and VASP's mean charges of an element differed by 0.01 e in the median, and by about 0.3 e at most, in perchlorates, where our DFT code's match a calculation with all the electrons."}, "notes": ["Sites are numbered by element in the order of the structure's list, and are given only where an element's atoms differ by 0.05 e or more.", "A Bader charge is not an oxidation state: in a salt it's usually smaller, and in an alloy it also counts how the atoms share the space.", "Our own script averages the atoms' charges, and gives any maximum of the density on a bond between two like atoms of a non-metal or metalloid to those atoms.", "Electrons between the atoms, as in an electride, count as an atom's unless the density has a maximum there.", "The values leave out spin–orbit coupling."], "structure": {"cell": {"a": 9.624, "c": 3.9}, "sites": [["Ca", "1a", 0, 0, 0], ["Ca", "1d", "1/3", "2/3", 0.5], ["Ir", "3j", 0.1019, 0.395, 0], ["Ir", "3j", 0.3936, 0.2175, 0], ["Ir", "3k", 0.054, 0.7733, 0.5], ["Ir", "3k", 0.5378, 0.1078, 0.5], ["Si", "1e", "2/3", "1/3", 0], ["Si", "3j", 0.0788, 0.6276, 0], ["Si", "3k", 0.263, 0.0445, 0.5]], "relaxed_in": "r²SCAN", "starting_structure": "a calculated one from the Alexandria database"}, "values": {"mean_charges_e": {"Ca": 1.41, "Ir": -1.08, "Si": 1.46}, "charges_of_unlike_sites_e": {"Ir1": -1.27, "Ir2": -1.35, "Ir3": -1.2, "Ir4": -0.53, "Si1": 1.72, "Si2": 1.44, "Si3": 1.38}, "mean_basin_volumes_Å3": {"Ca": 11.9, "Ir": 19.1, "Si": 8.5}}, "ground_state": {"method": "r²SCAN", "program": "our DFT code", "energy_above_hull_meV_per_atom": 0, "magnetic_order": "none"}, "run_times": {"this_property": ["Our DFT code, r²SCAN single point with Bader charges (21 atoms, 325 k-points): 35 s on 16 vCPUs (AMD EPYC)."]}}